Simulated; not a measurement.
{"formula": "Sr2AgAu3Sb4", "space_group": "P-4m2", "property": "Mössbauer parameters", "of": {"nucleus": "197Au"}, "method": {"name": "r²SCAN+rVV10", "program": "dft", "known_error": "Those of linear gold(I) were 11 to 38% too small, and those of square-planar gold(III) up to 1.9 mm/s off, most of all where the measured one is near zero."}, "notes": ["Spin–orbit coupling is left out, which can move the gradients at and beside Au and Sb. In our tests it moved some heavy elements' by next to nothing, and Bi's in Bi₂Se₃ by over half."], "structure": {"cell": {"a": 4.683, "c": 11.611}, "sites": [["Sr", "2g", 0, 0.5, 0.2397], ["Ag", "1a", 0, 0, 0], ["Au", "1b", 0.5, 0.5, 0], ["Au", "2g", 0, 0.5, 0.6394], ["Sb", "1c", 0.5, 0.5, 0.5], ["Sb", "1d", 0, 0, 0.5], ["Sb", "2g", 0, 0.5, 0.8667]], "relaxed_in": "r²SCAN+rVV10", "starting_structure": "a calculated one from the Alexandria database"}, "values": {"sites": {"Au1": {"isomer_shift_mm_per_s": null, "quadrupole_splitting_mm_per_s": -0.74, "Vzz_1e21_V_per_m2": -6.94, "asymmetry": 0, "Vzz_axis": "along c"}, "Au2": {"isomer_shift_mm_per_s": null, "quadrupole_splitting_mm_per_s": -1.49, "Vzz_1e21_V_per_m2": -14.0, "asymmetry": 0.03, "Vzz_axis": "along c (towards a neighbouring Sb)"}}}, "ground_state": {"method": "r²SCAN+rVV10", "program": "dft", "energy_above_hull_meV_per_atom": 64, "magnetic_order": "none"}, "notes_on_the_results": {"notes": ["The parameters are for atoms at rest. Velocities are for the γ ray of 77.3 keV. The splitting has the sign of eQVzz, for the ground level's tabulated quadrupole moment Q of +547 mb (Stone, IAEA, INDC(NDS)-0833, 2021). A site's number counts its element's sites in the structure's order.", "At Au1 the isomer shift comes out as +0.84 mm/s.", "At Au2 the isomer shift comes out as +2.22 mm/s.", "By Löwdin's projections in the DFT code, Au1's d orbitals hold 9.72 electrons, and dxy + dx²−y² − (dxz + dyz)/2 − dz² is +0.02, with z along the axis of Vzz; Au2's d orbitals hold 9.65 electrons, and dxy + dx²−y² − (dxz + dyz)/2 − dz² is +0.02, with z along the axis of Vzz. These counts move charge from anions to cations, so they compare only between sites with like neighbours, and to about 0.03 electron. A positive imbalance makes Vzz more positive, but uneven p orbitals, which aren't counted, often outweigh it.", "The isomer shift is against a source in Pt, from the density at the nucleus by a straight line that is fitted to the measured shifts of 12 sites. It misses those by nearly a fifth of their range, so the shift isn't given as a value."]}, "run_times": {"this_property": ["r²SCAN+rVV10 single point with electric field gradients (10 atoms, 1,568 k-points): 2.5 min on 4 vCPUs (Intel Xeon).", "r²SCAN+rVV10 single point with electric field gradients on a coarser k-mesh as a check (10 atoms, 726 k-points): 74 s on 4 vCPUs (Intel Xeon).", "r²SCAN+rVV10 single point (10 atoms, 384 k-points): 67 s on 4 vCPUs (AMD EPYC).", "Together these used 19 vCPU-minutes."]}}